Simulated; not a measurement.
{"property": "core-level binding energies and their shifts (XPS)", "surface": "β-Si₃N₄(0001) with 6.0 NH₂ and 6.0 NH per nm²", "species": "O (oxygen atom), adsorbed whole. It is bonded to 1 N of the surface. It accepts 2 hydrogen bonds.", "structure_from": "r²SCAN+rVV10 in our DFT code relaxed it, after a search with a learned potential. It's the lowest structure found in which the adsorbate stays whole, but the search also met a lower product of a reaction. In that functional it lies at -2.35 eV from the clean slab and the free adsorbate.", "series": ["Core levels after adsorption of single atoms on β-Si₃N₄(0001) with 6.0 NH₂ and 6.0 NH per nm², changing the element", "Core levels after adsorption of OHx on β-Si₃N₄(0001) with 6.0 NH₂ and 6.0 NH per nm², changing the number of H", "Core levels after adsorption of O on NHx-ended nitrides, changing the nitride", "Core levels after adsorption of O on NHx-ended silicon nitride, changing its form and face", "Core levels after adsorption of O on the metals, nitrides and oxides that meet in selective deposition, changing the surface", "Core levels after adsorption of O on β-Si₃N₄(0001), changing how the surface is ended"], "slab": "The slab was cut from the bulk crystal, with five atomic planes. Its lowest layers are held at the bulk's places, and their cut bonds are capped with H. Its top was annealed with the learned potential PET-MAD-S 1.6, and r²SCAN+rVV10 then chose among several forms. Here its cell has 45 Si, 69 N, 45 H and O in all, on 1.50 nm², which makes 0.67 of the added species per nm². The crystal's own narrow channels run straight through the slab, to its held back.", "definition": "A binding energy is the energy that takes one electron out of that atom's core shell, with the other electrons relaxed and the nuclei held, as in the main line of an X-ray photoelectron spectrum (XPS). It counts from the clean face's vacuum level, with the substrate's own lines held where they are on the clean face, as spectra are aligned in practice. A measured spectrum counts from the sample's Fermi level, and so lies several eV lower, so it's the distances between the lines here, the substrate's included, that compare with one. A shift is this line less the other, so that a positive one is a higher binding energy. Its initial-state part is the change in the depth of the shell's Kohn–Sham level without a hole, and its final-state part is the rest, which is negative where the hole is better screened. Satellites, multiplets and vibrations are left out.", "method": "Plane-wave PAW DFT in VASP 6.6.1, in r²SCAN, HSE06 and PBEsol, all on that one structure, with a cutoff of 450 eV, real-space projectors, Gaussian smearing of 0.05 eV, the Γ point, and the Coulomb kernel cut off across the vacuum. The PAW files are Si_GW, N_GW, H and O. Each energy is the difference of two self-consistent total energies, with and without the hole (ΔSCF). The hole is spherical and has no spin, and the rest of the core is frozen. The runs have no spin. The electron leaves the slab. Our own classical correction turns the thin slab, with a hole in every cell, into a thick solid with one hole. It treats the hole as a charge in a layered dielectric (after Komsa and Pasquarello, Phys. Rev. Lett. 110, 095505, 2013), whose permittivity is the slab's own answer to a field in r²SCAN. With a hole the bands' fillings are held, with few or no empty bands, so VASP's warnings of too few bands and of their order are expected. The energy is minimised until a step gains under 3 meV, or for at most 16 steps (twice, if those still gain over 30), in PBEsol from the ground state's orbitals, and then in each other functional from the last one's. That aims at the state which grows out of the ground state, though where the hole pulls an empty level down, electrons can drift into it. Charges are Bader's, from critic2, and count the hole's own. They're only a rough guide to a shift, since a hole makes its atom's basin swell, and the border between two atoms of one element moves easily. So a species' gain of Bader electrons overstates what the hole draws from the slab, most of all where its atom is bonded to the surface. A bond here is a distance within about 0.4 Å of the sum of two covalent radii.", "scale": "The calculation gives only differences, so each functional is made to match one measured line of each element, which no shift depends on: O 1s at 539.9 eV in H2O gas (as given by Ozaki et al., 2016); N 1s at 405.52 eV in NH3 gas (as given by Jana and Herbert, 2023); Si 2p3/2 at 107.1 eV in SiH4 gas (our estimate from the 107.3 eV that Ozaki et al., 2016 give for Si 2p, which we take for the doublet's centre).", "known_errors": "Our lab check was on OH, water and small molecules on oxides, half of them on TiO₂. r²SCAN missed 14 measured shifts between two lines of one element in one sample by 0.30 eV on average, or 11% of their mean size (HSE06 by 0.31 eV and PBEsol by 0.29 eV), and by 1.1 at most, and had the right sign in 14 of the 14 of 0.2 eV or more. It missed 4 distances between lines of unlike elements by 0.34 eV on average, or 0.16% (HSE06 by 0.26 eV and PBEsol by 0.53 eV), and by 0.5 at most. That met our own marks. It had no case like this one, with such a species on this sort of substrate, so these values' errors may be larger. On the molecules by which we chose the PAW files, r²SCAN's shifts differed on average from those of all-electron PySCF, whose whole core relaxes, by 0.03 eV for O (2%; 8 molecules; 0.05 eV in the final-state part alone), 0.04 eV for N (1%; 8 molecules; 0.02 eV in the final-state part alone) and 0.18 eV for Si (7%; 6 molecules; 0.11 eV in the final-state part alone). In tests on a few insulators and semiconductors, a line moved by 0.03 eV on average and 0.16 at most with the holes twice as far apart, at the same coverage (21 holes, in PBEsol); by 0.03 eV on average and 0.10 at most with a thicker slab (9 holes, in PBEsol); by 0.01 eV on average and 0.08 at most with a finer k-mesh (15 holes, in PBEsol); by 0.03 eV on average and 0.13 at most with a cutoff of 600 eV and exact projectors (9 holes, in r²SCAN). Between our thin slabs of one compound, the distance of the substrate's own lines from each other varies by up to about 0.4 eV (0.7 in SrTiO₃). No shift of a surface species from a free molecule was checked against measurements, and such a one also has the error of the face's vacuum level. The lines are for this coverage, and include the field of the species in the other cells. In three PBEsol tests outside metals, a quarter of the coverage moved a line by 0.14 to 0.37 eV, or 14 to 27% of the species' change to the vacuum level. A line also depends on its structure: bonds 0.02 Å shorter moved one molecule's Hf 4f by 0.22 eV.", "substrate": {"about": "Its own lines are of a hole on one atom near the clean slab's middle, which is only 4 Å under its outermost atoms, moved by their initial-state shifts to the mean of that element's atoms there.", "binding_energy_eV": {"Si 2p3/2": {"r²SCAN": 104.67, "HSE06": 104.68, "PBEsol": 104.55}, "N 1s": {"r²SCAN": 400.42, "HSE06": 400.44, "PBEsol": 400.55}}, "standard_deviation_of_those_atoms'_levels_in_r²SCAN_eV": {"Si": 0.05, "N": 0.1}, "electronic_permittivity_in_the_slab's_middle_in_r²SCAN": 4.0, "change_of_the_vacuum_level_from_the_clean_face's_in_r²SCAN_eV": 0.36}, "lines": [{"line": "O 1s", "atom": "O1", "which_is": "O, bonded to N of the surface", "atoms_like_it_with_itself": 1, "bond_lengths_ang": {"surface N": [1.4]}, "hydrogen_bonds": ["accepted from N, 1.72 Å from the H", "accepted from N, 1.99 Å from the H"], "height_over_the_clean_face's_outermost_heavy_atom_ang": 0.3, "binding_energy_eV": {"r²SCAN": 534.54, "HSE06": 534.52, "PBEsol": 534.62}, "shifts": [{"from": "free H2O's O bonded to 2 H", "eV": {"r²SCAN": -5.36, "HSE06": -5.38, "PBEsol": -5.28}, "initial-state_part_in_r²SCAN_eV": -2.16, "final-state_part_in_r²SCAN_eV": -3.2}], "in_r²SCAN": {"bader_charge_without_and_with_the_hole_e": [-0.74, -0.36], "species'_gain_of_bader_electrons_with_the_hole": 0.62, "correction_for_the_hole's_images_already_included_eV": 2.05}}, {"line": "N 1s", "atom": "N2", "which_is": "surface N bonded to 2 H and Si, and to O of the species", "atoms_like_it_with_itself": 1, "bond_lengths_ang": {"H": [1.03, 1.03], "Si": [1.85], "species O": [1.4]}, "height_over_the_clean_face's_outermost_heavy_atom_ang": 0.0, "binding_energy_eV": {"r²SCAN": 405.57, "HSE06": 405.59, "PBEsol": 405.54}, "shifts": [{"from": "the substrate's own line", "eV": {"r²SCAN": 5.15, "HSE06": 5.15, "PBEsol": 4.99}, "initial-state_part_in_r²SCAN_eV": 4.27, "final-state_part_in_r²SCAN_eV": 0.88}], "in_r²SCAN": {"bader_charge_without_and_with_the_hole_e": [-0.92, -1.02], "correction_for_the_hole's_images_already_included_eV": 2.03}}], "agreement_of_the_functionals": {"shifts_whose_sign_they_agree_on": 2, "shifts_whose_sign_they_disagree_on": 0, "their_mean_span": "0.13 eV, or 2% of the shifts' mean size"}, "clean_face's_top_atoms'_binding_energies_in_r²SCAN_eV": ["N bonded to 2 H and Si, 0.0 Å deep: 402.16", "N bonded to H and 2 Si, 1.5 Å deep: 400.95", "N bonded to 3 Si, 1.2 Å deep: 400.59", "N bonded to 3 Si, 2.9 Å deep: 400.64"], "structure": {"about": "In Å, with z along the outward normal. The atoms with lines are numbered, and the rest of the species and the slab's nearest atoms follow.", "cell_ang": [[13.158, 0.0, 0.0], [-6.579, 11.395, 0.0], [0.0, 0.0, 20.0]], "atoms": ["O1 0.00 0.00 0.00", "N2 -1.31 0.37 -0.31", "H -1.73 0.88 0.48", "H -1.88 -0.48 -0.45", "H 0.98 0.90 -1.09", "Si -1.61 1.39 -1.82", "H -0.39 -1.66 -1.03", "N -3.30 1.55 -1.80", "N 1.38 1.54 -1.81", "N -1.00 -1.92 -1.81", "N -0.94 2.92 -1.55", "N -1.18 0.50 -3.21", "H 2.83 1.06 -0.18", "H -3.62 2.27 -1.15", "H -4.44 0.51 -0.18", "H 0.69 -3.07 0.24", "Si -0.46 -1.09 -3.20", "N 1.25 -0.89 -3.12", "H 2.94 -1.57 -1.13"]}, "run_times": ["the ground state of a slab in VASP, in PBEsol and then r²SCAN and then HSE06, with its answer to a field (160 atoms): 960 s on 16 vCPUs (AMD EPYC).", "a core hole of a slab in VASP, in PBEsol and then r²SCAN and then HSE06, 2 runs (160 atoms): 810 to 976 s each on 16 vCPUs (AMD EPYC)."]}